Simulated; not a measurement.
{"formula": "Mg6Au5In", "space_group": "Immm", "property": "electric field gradients and quadrupole couplings", "method": {"name": "r²SCAN", "program": "dft", "known_error": "In our tests on 74 crystals, 83 quadrupole couplings of various elements lay typically 10% from the measured ones, and within 25% four times in five, though small ones can be far off."}, "notes": ["Spin–orbit coupling is left out, which can move the gradients at and beside Au and In. In our tests it moved some heavy elements' by next to nothing, and Bi's in Bi₂Se₃ by over half."], "caution": "Some of these results are doubtful; see the notes after them.", "structure": {"cell": {"a": 4.665, "b": 6.669, "c": 14.009}, "sites": [["Mg", "4g", 0, 0.2286, 0], ["Mg", "8l", 0, 0.2608, 0.3261], ["Au", "2b", 0, 0.5, 0.5], ["Au", "4i", 0, 0, 0.1692], ["Au", "4j", 0.5, 0, 0.3453], ["In", "2c", 0.5, 0.5, 0]], "relaxed_in": "r²SCAN", "starting_structure": "a calculated one from the Alexandria database"}, "values": {"sites": null}, "ground_state": {"method": "r²SCAN", "program": "dft", "energy_above_hull_meV_per_atom": 23, "magnetic_order": "none"}, "notes_on_the_results": {"notes": ["The gradients are for atoms at rest. Vzz is the tensor's principal value of largest size, in 10²¹ V/m², and η its asymmetry. C_Q is the size of eQVzz/h, for ¹⁹⁷Au, which has spin 3/2 and Q = +547 mb (Stone, IAEA, INDC(NDS)-0833, 2021). A site's number counts its element's sites in the structure's order. None is given as a value, since a gradient at Au didn't settle.", "The gradient at Au1 didn't settle, since its Vzz of about −1.10 changes by 0.68 on a coarser mesh of k-points.", "The gradient at Au2 didn't settle, since its Vzz of about +0.30 changes by 0.71 on a coarser mesh of k-points.", "The gradient at Au3 didn't settle, since its Vzz of about −0.97 changes by 0.82 on a coarser mesh of k-points.", "Vzz at other sites: Mg1 +0.28, Mg2 +0.39, In +1.06. Vzz at In is unsure, since it changes much with the k-points.", "At another element's site that isn't called unsure, a coarser mesh of k-points may change the gradient by up to a quarter, or by 0.04 × 10²¹ V/m² where it is small."]}, "run_times": {"this_property": ["r²SCAN single point with electric field gradients, 2 runs (12 atoms, 800 eV cutoff): 21 s (432 k-points) and 51 s (960 k-points) on 16 vCPUs (AMD EPYC)."]}}